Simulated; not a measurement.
{"formula": "Sn2SiSe4", "space_group": "P2_1/m", "property": "Mössbauer parameters", "of": {"nucleus": "119Sn"}, "method": {"name": "r²SCAN+rVV10", "program": "dft", "known_error": "In our tests its isomer shifts missed 27 measured ones by 0.12 mm/s on average, and its splittings were typically a quarter off, and too large for tin(II)."}, "notes": ["The parameters are for atoms at rest. Velocities are for the γ ray of 23.87 keV. The splitting has the sign of eQVzz, for the excited level's tabulated quadrupole moment Q of −132 mb (Stone, IAEA, INDC(NDS)-0833, 2021). A site's number counts its element's sites in the structure's order.", "The isomer shift is against CaSnO₃ or SnO₂, from the density at the nucleus by a straight line that is fitted to the measured shifts of 27 sites. How well it ranks similar crystals hasn't been tested.", "Spin–orbit coupling is left out, which can move the gradients at and beside Sn. In our tests it moved some heavy elements' by next to nothing, and Bi's in Bi₂Se₃ by over half."], "caution": "The crystal's structure or ground state is in some doubt; see the notes after the results.", "structure": {"cell": {"a": 6.848, "b": 6.784, "c": 8.562, "beta": 107.53}, "sites": [["Sn", "2e", 0.2137, 0.25, 0.4345], ["Sn", "2e", 0.2822, 0.25, 0.9388], ["Si", "2e", 0.6984, 0.25, 0.2866], ["Se", "2e", 0.8733, 0.25, 0.5577], ["Se", "2e", 0.9237, 0.25, 0.139], ["Se", "4f", 0.4752, 0.5049, 0.2152]], "relaxed_in": "r²SCAN+rVV10", "starting_structure": "a calculated one from the Alexandria database"}, "values": {"sites": {"Sn1": {"isomer_shift_mm_per_s": 3.61, "quadrupole_splitting_mm_per_s": -1.83, "Vzz_1e21_V_per_m2": 20.5, "asymmetry": 0.69, "Vzz_axis": "along b"}, "Sn2": {"isomer_shift_mm_per_s": 3.61, "quadrupole_splitting_mm_per_s": 0.16, "Vzz_1e21_V_per_m2": -1.73, "asymmetry": 0.7, "Vzz_axis": "at 40° to its shortest bond (to Se)"}}, "mean_isomer_shift_mm_per_s": 3.61}, "ground_state": {"method": "r²SCAN+rVV10", "program": "dft", "energy_above_hull_meV_per_atom": 43, "magnetic_order": "none"}, "notes_on_the_results": {"notes": ["By Löwdin's projections, Sn1's valence shell holds 1.90 s and 1.66 p electrons, of which the p orbital along the axis of Vzz holds 0.46 electrons, and the two across it 0.60 each on average; Sn2's valence shell holds 1.89 s and 1.68 p electrons, of which the p orbital along the axis of Vzz holds 0.57 electrons, and the two across it 0.55 each on average. These counts move charge from anions to cations, so they compare only between sites with like neighbours, and to about 0.03 electron. In our tests an imbalance of under 0.2 electron followed the gradient poorly. In a few test crystals an s electron was worth about +3.6 mm/s of shift, and a p electron −0.4.", "The remaining notes are on the crystal's structure and ground state.", "Another structure of this formula, one built by analogy with a form of Pb₂SiSe₄, in space group P2_1/c, lies 39 meV per atom below the crystal.", "At its size, the gap in r²SCAN+rVV10 is typically 20 to 40% too narrow, by our tests, and can be under half the real one."]}, "run_times": {"this_property": ["r²SCAN+rVV10 single point with electric field gradients (14 atoms, 96 k-points): 12 s on 16 vCPUs (AMD EPYC).", "r²SCAN+rVV10 single point (14 atoms, 96 k-points): 18 s on 16 vCPUs (AMD EPYC).", "Together these used 8.0 vCPU-minutes."]}}